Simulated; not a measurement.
{"step": "Co(acac)3* → Co(CH3C(O)CC(CH3)O)(acac)2* + H*", "abbreviations": {"acac": "acetylacetonate, C5H7O2"}, "face": "CoSi₂(110)", "about": "Part of a network of reactions for the thermal atomic layer deposition of CoSi2 on itself. The slab was cut from the crystal at rev-vdW-DF2's lattice (a = 5.349 Å), and is 7.6 Å thick, with its lowest 60% of atoms held and Co and Si outermost. In rev-vdW-DF2 its surface energy is 16% above that of the lowest face that was tried, (111), at chemical potentials midway between those of the film's equilibria with its two neighbouring solids. In rev-vdW-DF2's tests of this slab with Cl, CO and an adatom, a finer k-mesh than the energies' moved an energy of adsorption by up to 0.03 eV (1.8%), a wider cell (where the site was the same) by 0.02 eV (1.3%), and more held layers by 0.03 eV (1.8%), where the percentages are of those energies' mean size.", "method": "Plane-wave PAW DFT in our DFT code. rev-vdW-DF2 made the structures and vibrations, from starts that learned potentials proposed, and r²SCAN+rVV10, optB88-vdW and RPBE are single points on those structures. optB88-vdW is close kin to rev-vdW-DF2, so their agreement shows little, and RPBE has no dispersion, so it binds large fragments too weakly. A star marks what is adsorbed. Each fragment is alone in its cell on a clean face, where a film that grows is crowded and rough. Energies are electronic, with no zero-point energy unless they say so. The slab is Co40Si80, with its lowest 72 atoms held, in a cell of 1.62 nm² by 27.5 Å, with a dipole correction. Its k-mesh is 2×2 shifted for structures and 2×2 shifted for energies, which are extrapolated from a Gaussian smearing of 0.2 eV. Each energy had a search for lower electronic states. rev-vdW-DF2's also tested for a magnet, and the other methods have spin only where it found one. Wavenumbers are with the slab held still, so by the reduced mass the stretch of a bond to one of its atoms is too low, by up to about half where that atom is much the lighter. Reactants and products are each at their lowest found, and apart, from runs that aren't among those timed here. For a metal complex that any cycle doses, a whole silane, H2, O2, O3 and N2O, that is only among the forms in which it lands from the gas. Free molecules and solids were relaxed in rev-vdW-DF2 too, in cells and meshes of their own, and each method has one cutoff for them and the slab. Atoms count as bonded within 1.22 times the sum of their covalent radii plus 0.1 Å, and hollows of different stacking aren't told apart.", "search": "The learned potential PET-MAD began 18 scans and 40 guesses with the bonds half made, and refined the lowest, which it also tried at 24 other places. Another learned potential climbed from 32 copies of the lowest tops. DFT tried 1 of the lowest paths, and a lower one may exist. Moves between sites and conformers are taken to be faster than the step. One calculator jumped between all these structures, which is the likely cause of any warning on its trajectory's energy.", "known_errors": ["Against 15 barriers of small molecules on Ru, Rh, Ir and NiAl, derived from measurements (three are those of functionals that match molecular beams, one of them RPBE), the mean absolute error was 0.41 eV (46% of the mean size) in rev-vdW-DF2, 0.50 (55%) in r²SCAN+rVV10, 0.35 (39%) in optB88-vdW and 0.16 (18%) in RPBE. On average rev-vdW-DF2 put the 7 from the gas 0.56 eV (77%) too low, the 5 splittings on the surface 0.29 eV (31%) too low and the 3 recombinations 0.28 eV (22%) too high. In rev-vdW-DF2, 29 differences between them of over 0.2 eV (0.87 on average) were 58% off, and 86% had the right sign. So rev-vdW-DF2 missed our pass mark (0.2 eV and 25%, with differences under 50% off and 85% right in sign). RPBE met it. Trends between faces are barely tested. No measured case had a halogen, a precursor or a large ligand, or was on Mo or a silicide.", "In all 26 whole reactions that were checked against tabulated enthalpies (of metal halides, carbonyls and RuO₄), all four methods put the way from the gaseous precursor to the film too far uphill, by a mean 1.6 to 1.9 eV a molecule (47% to 57% of the mean size). Their spread doesn't show this error, and how it's shared among the steps is unknown.", "A random 162 steps were searched again on PET-MAD alone, about three times as hard and from another seed. In rev-vdW-DF2 its top was over 0.1 eV lower (about 14% of a typical barrier) in 24, and that much higher in 11. Only 10 of the lower ones were converged saddles that lead to the products, and those were at most 0.5 eV lower.", "As a test of the program alone, VASP made r²SCAN+rVV10 single points on the same structures for 1099 steps of smaller fragments without spin. Its barriers differed from our DFT code's by a mean 0.004 eV (0.6% of their mean size), and by at most 0.03."], "outcome": "The top is a saddle that was converged on DFT's forces, with a negative curvature along its mode. DFT relaxations from its two sides gave the structures before and after it. Those could stop at 0.05 eV/Å, so either may be a shelf and no true minimum.", "top_above_the_reactants_eV": {"rev-vdW-DF2": 0.71, "r²SCAN+rVV10": 0.66, "optB88-vdW": 0.81, "RPBE": 0.96, "range": "0.30 eV, 38% of their mean size (0.15 eV without RPBE)"}, "top_above_the_free_molecule_eV": {"rev-vdW-DF2": -1.24, "r²SCAN+rVV10": -1.87, "optB88-vdW": -1.2, "RPBE": 2.51, "range": "4.38 eV, 257% of their mean size (0.67 eV without RPBE)", "signs": "differ, but only by RPBE's"}, "reaction_energy_eV": {"rev-vdW-DF2": -1.05, "r²SCAN+rVV10": -1.36, "optB88-vdW": -1.01, "RPBE": -0.85, "range": "0.51 eV, 48% of their mean size (0.35 eV without RPBE)", "signs": "agree"}, "rates": {"about": "By transition-state theory, at kT/h over the highest in free energy of the top and the two sides, with no tunnelling, diffusion or count of equivalent paths. Where two fragments meet, a constant is per site, and is to be multiplied by both coverages. The adsorbate's atoms vibrate harmonically on a rigid slab, with imaginary modes and those under 50 cm⁻¹ raised to that, which understates the entropy of what is loosely bound.", "°C": [200, 300, 400], "forward": {"rev-vdW-DF2_zero_point_change_to_the_top_eV": -0.15, "rev-vdW-DF2_prefactor_over_the_top_at_300_°C_per_s": "9.3e+12", "log10_rate_constant_per_s": {"rev-vdW-DF2": [6.9, 8.0, 8.8], "r²SCAN+rVV10": [7.4, 8.4, 9.2], "optB88-vdW": [5.8, 7.1, 8.0], "RPBE": [4.2, 5.8, 6.9], "range": [3.2, 2.6, 2.3], "range_without_RPBE": [1.6, 1.3, 1.2]}}, "backward": {"rev-vdW-DF2_zero_point_change_to_the_top_eV": 0.0, "rev-vdW-DF2_prefactor_over_the_top_at_300_°C_per_s": "1.9e+12", "log10_rate_constant_per_s": {"rev-vdW-DF2": [-6.5, -3.2, -0.9], "r²SCAN+rVV10": [-9.3, -5.6, -2.9], "optB88-vdW": [-7.1, -3.7, -1.3], "RPBE": [-7.1, -3.7, -1.3], "range": [2.8, 2.4, 2.0], "range_without_RPBE": [2.8, 2.4, 2.0]}}, "from_the_gas": {"about": "Of an ideal gas that is trapped at every collision, and then either leaves or takes this step, on 15 sites a nm².", "collisions_per_site_and_s_at_10_Pa": [4300.0, 3900.0, 3600.0], "log10_chance_per_collision": {"rev-vdW-DF2": [0.0, 0.0, -0.1], "r²SCAN+rVV10": [0.0, 0.0, 0.0], "optB88-vdW": [0.0, 0.0, -0.2], "RPBE": [-35.0, -30.6, -27.5], "range": [35.0, 30.6, 27.5], "range_without_RPBE": [0.0, 0.0, 0.2]}}}, "in_rev-vdW-DF2": {"apart": {"Co(acac)3*": "C to 1 Co (×3); O to 1 Si (×2); C to 1 Si (×2); O to 1 Co", "Co(CH3C(O)CC(CH3)O)(acac)2*": "Co to 1 Co and 1 Si; C to 1 Si; O to 1 Si (×3); C to 1 Co (×3); O to 1 Co; C to 1 Co and 1 Si", "H*": "H to 1 Co and 1 Si"}, "along_the_path": {"before": {"eV_against_the_top_on_the_structures_mesh": -0.71, "parting_C36–H37_Å": 1.1, "bonded": "C to 1 Co (×3); O to 1 Si (×2); C to 1 Si (×2); O to 1 Co"}, "top": {"eV_against_the_top_on_the_structures_mesh": 0.0, "parting_C36–H37_Å": 1.66, "bonded": "C to 1 Co (×2); O to 1 Si (×2); C to 1 Si (×2); O to 1 Co; C to 1 Co and 1 Si; H to 1 Co"}, "after": {"eV_against_the_top_on_the_structures_mesh": -0.42, "parting_C36–H37_Å": 2.77, "bonded": "C to 1 Co (×2); O to 1 Si (×2); C to 1 Si (×2); O to 1 Co; C to 1 Co and 1 Si; H to 1 Co and 1 Si"}}, "at_the_top": {"bonds_to_the_slab_Å": {"C6–Co(s)": [2.08], "O7–Si(s)": [1.79], "C8–Co(s)": [2.15], "C10–Si(s)": [2.0], "O15–Co(s)": [2.0], "C34–Si(s)": [1.95], "O35–Si(s)": [1.8], "C36–Co(s)": [2.04], "C36–Si(s)": [2.06], "H37–Co(s)": [1.51]}, "own_bonds_Å": {"C2–C6": 1.5, "Co1–O7": 1.98, "C6–O7": 1.44, "C6–C8": 1.42, "C8–C10": 1.52, "C10–C11": 1.51, "Co1–O15": 1.92, "C10–O15": 1.43, "C16–C20": 1.5, "Co1–O21": 1.86, "C20–O21": 1.28, "C20–C22": 1.4, "C22–C24": 1.4, "C24–C25": 1.51, "Co1–O29": 1.87, "C24–O29": 1.28, "C30–C34": 1.53, "Co1–O35": 2.02, "C34–O35": 1.46, "C34–C36": 1.54, "C36–C38": 1.44, "C38–C39": 1.5, "Co1–O43": 1.98, "C38–O43": 1.28}, "bader_charge_e": -3.09, "bader_charges_e": {"Co1": 1.36, "C2": 0.04, "C6": 0.3, "O7": -1.23, "C8": -0.13, "C10": -0.01, "C11": 0.03, "O15": -0.97, "C16": 0.02, "C20": 0.75, "O21": -1.06, "C22": -0.05, "C24": 0.73, "C25": 0.02, "O29": -1.06, "C30": 0.01, "C34": -0.12, "O35": -1.23, "C36": -0.58, "C38": 0.77, "C39": -0.0, "O43": -1.08}, "work_function_eV": {"clean": 5.1, "with_it": 3.79}, "d_band_centre_of_the_bonded_atoms_when_clean_eV": -1.15, "largest_move_of_a_slab_atom_Å": 0.28, "wavenumbers_cm-1": "789i 31 54 57 59 85 91 97 99 100 115 127 164 170 184 186 200 207 219 221 241 249 254 259 263 266 269 280 292 309 317 336 347 362 383 386 407 432 435 455 456 469 487 502 518 534 539 544 599 607 615 637 652 665 682 736 738 759 792 794 826 875 903 936 937 941 980 983 994 1002 1009 1014 1016 1016 1019 1023 1030 1085 1102 1113 1133 1176 1214 1271 1278 1332 1344 1345 1346 1347 1348 1377 1392 1399 1412 1412 1414 1414 1417 1420 1426 1428 1433 1441 1443 1453 1510 1544 1910 2911 2923 2932 2933 2951 2953 2990 2992 2996 2999 3008 3010 3012 3020 3029 3042 3051 3052 3062 3119", "structure_Å": "Co1 0.00 0.00 2.73; C2 -2.40 -2.82 2.83; H3 -3.36 -2.51 2.38; H4 -2.45 -3.90 3.03; H5 -2.26 -2.28 3.78; C6 -1.25 -2.51 1.92; O7 -1.18 -1.10 1.60; C8 0.02 -3.14 2.03; H9 0.07 -4.09 2.57; C10 1.36 -2.44 1.90; C11 2.43 -2.99 2.82; H12 2.48 -4.09 2.76; H13 2.23 -2.69 3.86; H14 3.42 -2.58 2.52; O15 1.39 -1.01 1.89; C16 2.88 1.81 5.11; H17 2.49 2.84 5.04; H18 3.71 1.73 4.39; H19 3.25 1.63 6.12; C20 1.80 0.84 4.72; O21 1.23 1.09 3.61; C22 1.48 -0.25 5.55; H23 1.99 -0.35 6.50; C24 0.53 -1.22 5.21; C25 0.19 -2.33 6.16; H26 0.27 -3.30 5.65; H27 -0.85 -2.23 6.50; H28 0.85 -2.33 7.04; O29 -0.13 -1.27 4.11; C30 -0.68 3.34 2.68; H31 -1.43 4.15 2.71; H32 0.31 3.81 2.56; H33 -0.70 2.80 3.63; C34 -0.95 2.43 1.47; O35 0.11 1.44 1.33; C36 -2.33 1.76 1.49; H37 -3.31 3.10 1.56; C38 -2.63 1.13 2.76; C39 -4.02 0.91 3.27; H40 -4.44 0.00 2.81; H41 -4.69 1.74 3.00; H42 -3.99 0.77 4.35; O43 -1.68 0.70 3.50; Co(s) -0.94 -3.55 0.15; Si(s) -0.76 -1.23 -0.14; Si(s) 1.27 -2.87 -0.05; Co(s) 1.48 -0.58 -0.06; Si(s) -1.00 3.55 -0.13; Si(s) 1.30 1.75 0.01; Co(s) -3.31 2.84 0.07; Si(s) -3.09 0.55 0.01"}}, "notes": ["Co(acac)3* is taken as it lands from the gas, with no full bond from its Co to the slab. A form with one may be much lower, and may be the one in which it lands on another face.", "Whatever has over nine atoms other than H is in a wider cell than the rest. Each energy is taken against its own cell's clean slab.", "In RPBE the reactant lies above the free molecule at this structure, so that method's rates here mean little."], "run_times": ["a search for a fragment's poses with the learned potential PET-MAD (163 atoms): 3,855 s on 16 vCPUs (Intel Xeon).", "a search for a step's saddles with the learned potential PET-MAD (163 atoms): 1,883 s on 16 vCPUs (Intel Xeon).", "rev-vdW-DF2 search for a saddle and its ends in our DFT code, with the learned potential PET-MAD choosing the steps (163 atoms): 2,419 s on 16 vCPUs (Intel Xeon).", "rev-vdW-DF2 relaxation of a slab in our DFT code (120 atoms): 55 s on 16 vCPUs (AMD EPYC).", "rev-vdW-DF2 single point on a slab in our DFT code, with a search for lower electronic states, 3 runs (120 to 163 atoms): 70 to 760 s each on 16 vCPUs (AMD EPYC, Intel Xeon).", "r²SCAN+rVV10 single point on a slab in our DFT code, with a search for lower electronic states, 2 runs (120 to 163 atoms): 239 to 245 s each on 16 vCPUs (AMD EPYC).", "optB88-vdW single point on a slab in our DFT code, with a search for lower electronic states, 2 runs (120 to 163 atoms): 33 to 77 s each on 16 vCPUs (AMD EPYC, Intel Xeon).", "RPBE single point on a slab in our DFT code, with a search for lower electronic states, 2 runs (120 to 163 atoms): 49 to 50 s each on 16 vCPUs (AMD EPYC).", "searches for saddles and their ends with a learned potential, and not DFT (163 atoms): 39 s on one shared H100.", "rev-vdW-DF2 force constants of an adsorbate by finite differences in our DFT code, 8 runs (163 atoms): 744 to 1,953 s each on 16 vCPUs (AMD EPYC, Intel Xeon)."]}